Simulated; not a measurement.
{"formula": "CH6ClN2NaO2", "space_group": "Pmn2_1", "property": "orbital make-up of the electronic states", "method": {"name": "r²SCAN+rVV10, with Löwdin's projections of the states", "program": "our DFT code", "known_error": "In our tests on 61 crystals, our DFT code and VASP agreed within 0.05 eV on a centre and 1 point on a share nine times in ten, but another choice of orbitals often changes a share by 10 to 60% of itself, and typically moves a centre by 0.1 eV, or by 0.3 for an early metal's d and 0.7 for a metal's p."}, "notes": ["Our DFT code projects the states on free atoms' orbitals, made orthogonal by Löwdin's method, and our own script averages over energy, so counts and shares are approximate.", "A shell's centre is the mean energy of the middle 80% of its filled states, over all its element's atoms, and its marks are the means around their 10% and 90% points. Its count includes its share of the bonds, so a formally empty shell has one too.", "What a shell has below the lowest energy that is counted, as in the 2s bands of N, O and F, is left out, so its count can be short.", "Energies are from the valence-band top, and states are counted down to −12 eV. A shell may have gaps between its marks, so its centre is a mean and needn't be a level. Weight in a distant band can pull a mark far out, and the centre too.", "The shares of the highest filled and the lowest empty state are means over any states that are degenerate with them. Those within 0.3 eV can differ, since a flatter band nearby can outweigh that state.", "The remaining notes are on the crystal's structure and ground state.", "The gap in r²SCAN+rVV10 is typically 20 to 30% too narrow, by our tests."], "caution": "Some of these results are doubtful; see the notes after them.", "structure": {"cell": {"a": 17.257, "b": 6.354, "c": 5.073}, "sites": [["Na", "2a", 0, 0.0008, 0], ["Na", "2a", 0, 0.4766, 0.0057], ["C", "4b", 0.1622, 0.2544, 0.2087], ["O", "2a", 0, 0.2393, 0.6511], ["O", "2a", 0, 0.7425, 0.3192], ["O", "4b", 0.0895, 0.2376, 0.2026], ["N", "4b", 0.1976, 0.3844, 0.3794], ["N", "4b", 0.2073, 0.1453, 0.0409], ["H", "4b", 0.0441, 0.7446, 0.4397], ["H", "4b", 0.0433, 0.24, 0.5264], ["H", "4b", 0.1652, 0.4708, 0.5054], ["H", "4b", 0.1822, 0.0283, 0.9356], ["H", "4b", 0.2343, 0.8445, 0.5513], ["H", "4b", 0.2559, 0.3807, 0.4025], ["Cl", "4b", 0.1169, 0.733, 0.7868]], "relaxed_in": "r²SCAN+rVV10", "starting_structure": "a measured one from the Crystallography Open Database"}, "values": {"filled_shells": {"C 2p": {"electrons_per_atom": 1.6, "centre_eV": -5.69, "lower_mark_eV": -8.1, "upper_mark_eV": -4.5}, "O 2p": {"electrons_per_atom": 4.9, "centre_eV": -2.94, "lower_mark_eV": -6.8, "upper_mark_eV": -0.6}, "N 2p": {"electrons_per_atom": 4.2, "centre_eV": -4.64, "lower_mark_eV": -8.9, "upper_mark_eV": -0.2}, "H 1s": {"electrons_per_atom": 0.4, "centre_eV": -6.84, "lower_mark_eV": -9.2, "upper_mark_eV": -4.3}, "Cl 3p": {"electrons_per_atom": 5.7, "centre_eV": -0.88, "lower_mark_eV": -1.5, "upper_mark_eV": -0.6}}, "shares_within_0.3_eV_of_the_valence_band_top_percent": {"N 2p": 90, "Cl 3p": 6, "O 2p": 3, "the rest": 1}, "shares_within_0.3_eV_of_the_conduction_band_bottom_percent": {"H 1s": 28, "N 2p": 1, "O 2p": 1, "Cl 3p": 1, "C 2p": 1, "the rest": 68}, "shares_of_the_highest_filled_state_percent": {"N 2p": 90, "Cl 3p": 8, "O 2p": 1, "the rest": 1}, "shares_of_the_lowest_empty_state_percent": {"H 1s": 27, "N 2p": 1, "O 2p": 1, "the rest": 71}}, "ground_state": {"method": "r²SCAN+rVV10", "program": "our DFT code", "energy_above_hull_meV_per_atom": 20, "magnetic_order": "none"}, "notes_on_the_results": {"notes": ["The rest of the states lies in shells that aren't named, such as most elements' outer s, or in no orbital, as between the atoms. At the conduction-band bottom it is so large that the named shells are a poor description. Most metals' empty p shells aren't projected on, so their neighbours' counts and shares take in part of that weight."]}, "run_times": {"this_property": ["Our DFT code, r²SCAN+rVV10 single point with density of states (52 atoms, 60 k-points, 396-point k-mesh for the density of states): 2.5 min on 16 vCPUs (AMD EPYC)."]}}